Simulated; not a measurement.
{"formula": "YFe12", "space_group": "I4/mmm", "property": "magnetic ground state among collinear orders", "method": {"name": "r²SCAN", "program": "dft", "known_error": "On metals of V to Ni other than oxides and halides in our tests, it told rightly whether a magnet has a net moment or is an antiferromagnet in 82 of 96, made strong magnets' net moments 14% too large on average, and gave moments to 13 of 22 that have no magnetic order. Its competing phases and elements may have used any of our builds. Put on one zero, their energies agreed within 0.13 meV per atom in nine of ten, but about one magnetic run in fifty ended in another state."}, "notes": ["The moments are spins alone, and a site's is that within a sphere whose radius is about 0.4 of its atom's shortest bond.", "A label such as Fe1 counts that element's sites, in the structure's order.", "Moments that are too large can reverse the polarisation's sign, as they do in iron.", "r²SCAN puts the magnetic metals Cr, Fe and Co too low in energy beside many of their compounds, so one that has been made can seem unstable, most of all where that element is among its competing phases.", "In our tests r²SCAN made most magnetic metals' net moments too large, a few by over half. A weak moment can be several times too large, and even a large one may not be real."], "caution": "Some of these results are doubtful; see the notes after them.", "values": {"magnetic_order": "ferromagnetic", "kind_of_order_is_decided_in_this_method": true, "net_moment_μB_per_formula_unit": 30.42, "magnetisation_T": 2.07, "site_moments_μB": {"Y": -0.39, "Fe1": 2.57, "Fe2": 2.88, "Fe3": 2.81}, "spin_polarisation_at_fermi_level_percent": -57, "list_of_orders": [{"order": "parallel spins", "energy_meV_per_magnetic_atom": 0}, {"order": "spins opposed in all of the Fe1–Fe1 pairs at 2.39 Å, none of the Fe2–Fe2 pairs at 2.40 Å, half of the Fe1–Fe3 pairs at 2.44 Å, half of the Fe1–Fe2 pairs at 2.60 Å and none of the Fe1–Fe1 pairs at 4.24 Å", "energy_meV_per_magnetic_atom": 205}, {"order": "spins opposed in all of the Fe1–Fe1 pairs at 2.39 Å, none of the Fe2–Fe2 pairs at 2.40 Å, half of the Fe1–Fe3 pairs at 2.44 Å, half of the Fe1–Fe2 pairs at 2.60 Å and all of the Fe1–Fe1 pairs at 4.24 Å", "energy_meV_per_magnetic_atom": 207}]}, "structure": {"cell": {"a": 8.47, "c": 4.78}, "sites": [["Y", "2a", 0, 0, 0], ["Fe", "8f", 0.25, 0.25, 0.25], ["Fe", "8i", 0.3583, 0, 0], ["Fe", "8j", 0.2729, 0.5, 0]], "relaxed_in": "r²SCAN", "starting_structure": "a calculated one from the Materials Project"}, "ground_state": {"method": "r²SCAN", "program": "dft", "energy_above_hull_meV_per_atom": 33}, "notes_on_the_results": {"notes": ["By their coarse meshes of k-points, the list's energies can be several meV off.", "The polarisation is averaged over about 0.1 eV, and is negative since it favours the minority spin.", "The opposed moments on Y are too small to count in the order's name, and over 0.5 μB they would make it ferrimagnetic.", "This is the lowest state found from 22 collinear starts. The list's distances and energies, per Fe, are from rougher runs with fewer k-points, on the structure relaxed from parallel spins. With the two compared states relaxed and with the full k-points, the best other state (spins opposed in all of the Fe1–Fe1 pairs at 2.39 Å, none of Fe2–Fe2 at 2.40 Å, half of Fe1–Fe3 at 2.44 Å, half of Fe1–Fe2 at 2.60 Å and all of Fe1–Fe1 at 4.24 Å) lies 192 meV per Fe higher. The list leaves out further states, from +240 up."]}}